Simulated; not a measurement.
{"formula": "CON6", "space_group": "Pnma", "property": "band gap", "method": {"name": "HSE06, without phonons or spin–orbit coupling, but for the values that name the coupling", "program": "dft", "known_error": "In our tests on crystals of molecules or rare-gas atoms, HSE06's gap was 2 to 4.6 eV narrower than our G₀W₀'s and 3.8 narrower than one measured band gap, though 0.3 above one edge of absorption."}, "notes": ["Coordinates of k are in the reciprocal axes of the conventional cell."], "structure": {"cell": {"a": 5.364, "b": 5.525, "c": 13.82}, "sites": [["C", "4c", 0.2224, 0.25, 0.0061], ["O", "4c", 0.04, 0.25, 0.0577], ["N", "4c", 0.0136, 0.25, 0.8675], ["N", "4c", 0.0022, 0.25, 0.3752], ["N", "4c", 0.0575, 0.25, 0.2969], ["N", "4c", 0.2243, 0.25, 0.9044], ["N", "4c", 0.3342, 0.25, 0.6742], ["N", "4c", 0.4716, 0.25, 0.0359]], "relaxed_in": "r²SCAN+rVV10", "starting_structure": "a measured one from the Crystallography Open Database"}, "values": {"band_gap_eV": 4.94, "gap_type": "direct", "valence_top_at": "Γ", "conduction_bottom_at": "Γ", "least_direct_gap_eV": 4.94, "band_gap_with_spin_orbit_eV": 4.94}, "ground_state": {"method": "r²SCAN+rVV10", "program": "dft", "energy_above_hull_meV_per_atom": 607, "band_gap_eV": 3.99, "magnetic_order": "none"}, "notes_on_the_results": {"notes": ["The conduction bands are as low at a point near k = (0.25, 0, 0), to within 0.01 eV.", "Spin–orbit coupling doesn't change the gap in r²SCAN on this structure, and so is taken not to change HSE06's.", "The remaining notes are on the crystal's structure and ground state.", "Its volume ends 6% smaller than in the measured structure from which it began. The calculation leaves out thermal and zero-point expansion."]}, "run_times": {"this_property": ["HSE06 single point with band energies (32 atoms, 18 k-points, bands at 7 k-points): 35 s on 16 vCPUs (AMD EPYC).", "r²SCAN single point, 2 runs (32 atoms): 14 s (24 k-points) and 28 s (100 k-points) on 4 vCPUs (Intel Xeon 6975P-C).", "r²SCAN single point with band energies, 2 runs (32 atoms, 24 k-points): 21 s (bands at 17 k-points) and 34 s (bands at 40 k-points) on 4 vCPUs (Intel Xeon 6975P-C).", "r²SCAN+SOC single point with band energies (32 atoms, 24 k-points, with a search for the band edges over many further k-points): 34 s on 16 vCPUs (Intel Xeon).", "Together these used 25 vCPU-minutes.", "Of these, the runs added for a study of the band edges with spin–orbit coupling (methods run: r²SCAN, r²SCAN+SOC) used 16 vCPU-minutes.", "A calculation may also rest on runs that weren't added for it."]}}